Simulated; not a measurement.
{"formula": "YIr2AlB", "space_group": "Cmcm", "property": "electric field gradients and quadrupole couplings", "method": {"name": "r²SCAN", "program": "dft", "known_error": "These runs use's own PAW data, which differ from the ground state's."}, "notes": ["The gradients are for atoms at rest. Vzz is the tensor's principal value of largest size. A coupling is the size of eQVzz/h, for the isotope's tabulated quadrupole moment Q (Stone, IAEA, INDC(NDS)-0833, 2021).", "Spin–orbit coupling is left out, which can move the gradients at and beside Ir. In our tests it moved some heavy elements' by next to nothing, and Bi's in Bi₂Se₃ by over half."], "caution": "Some of these results are doubtful; see the notes after them.", "structure": {"cell": {"a": 3.978, "b": 11.231, "c": 7.258}, "sites": [["Y", "4c", 0, 0.4466, 0.25], ["Ir", "8f", 0, 0.1657, 0.059], ["Al", "4c", 0, 0.7283, 0.25], ["B", "4a", 0, 0, 0]], "relaxed_in": "r²SCAN", "starting_structure": "a calculated one from the Alexandria database"}, "values": {"sites": {"Y": {"Vzz_1e21_V_per_m2": -1.51, "asymmetry": 0.42}, "Ir": {"Vzz_1e21_V_per_m2": -20.1, "asymmetry": 0.09, "Vzz_axis": "at 85° to its shortest bond (to B)", "isotope": "191Ir", "quadrupole_coupling_size_MHz": 397, "highest_NQR_line_MHz": 199}, "Al": {"Vzz_1e21_V_per_m2": 2.38, "asymmetry": 0.27, "isotope": "27Al", "quadrupole_coupling_size_MHz": 8.43, "highest_NQR_line_MHz": 2.49}, "B": {"Vzz_1e21_V_per_m2": -2.11, "asymmetry": 0.06, "isotope": "11B", "quadrupole_coupling_size_MHz": 2.08, "highest_NQR_line_MHz": 1.04}}}, "ground_state": {"method": "r²SCAN", "program": "dft", "energy_above_hull_meV_per_atom": 56, "magnetic_order": "none"}, "notes_on_the_results": {"notes": ["Among the atoms of Ir, Vzz lies along 2 different directions.", "By Löwdin's projections in the DFT code, Ir's d orbitals hold 8.00 electrons, and dxy + dx²−y² − (dxz + dyz)/2 − dz² is −0.11, with z along the axis of Vzz. These counts move charge from anions to cations, so they compare only between sites with like neighbours, and to about 0.03 electron. A positive imbalance makes Vzz more positive, but uneven p orbitals, which aren't counted, often outweigh it.", "The gradient at Ir is less sure than the known error says.", "At Y, Al and B, a coarser mesh of k-points may change the gradient by up to a quarter, or by 0.04 × 10²¹ V/m² where it is small."]}, "run_times": {"this_property": ["r²SCAN single point with electric field gradients (10 atoms, 2,400 k-points): 4.0 min on 4 vCPUs (Intel Xeon).", "r²SCAN single point with electric field gradients on a coarser k-mesh as a check (10 atoms, 1,152 k-points): 63 s on 4 vCPUs (Intel Xeon).", "r²SCAN single point (10 atoms, 540 k-points): 15 s on 4 vCPUs (AMD EPYC).", "Together these used 21 vCPU-minutes."]}}